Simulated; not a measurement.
{"formula": "Ba2Ti7O16", "space_group": "R-3", "property": "electric field gradients and quadrupole couplings", "method": {"name": "r²SCAN", "program": "dft", "known_error": "In our tests on 74 crystals, 83 quadrupole couplings of various elements lay typically 10% from the measured ones, and within 25% four times in five, though small ones can be far off."}, "notes": ["The gradients are for atoms at rest. Vzz is the tensor's principal value of largest size. A coupling is the size of eQVzz/h, for the isotope's tabulated quadrupole moment Q (Stone, IAEA, INDC(NDS)-0833, 2021). A site's number counts its element's sites in the structure's order.", "The remaining notes are on the crystal's structure and ground state.", "The gap in r²SCAN is typically 20 to 30% too narrow, by our tests."], "values": {"sites": {"Ba": {"Vzz_1e21_V_per_m2": -14.3, "asymmetry": 0.0, "isotope": "137Ba", "quadrupole_coupling_size_MHz": 81.5, "highest_NQR_line_MHz": 40.7}, "Ti1": {"Vzz_1e21_V_per_m2": -2.4, "asymmetry": 0.0, "Vzz_axis": "along c", "isotope": "49Ti", "quadrupole_coupling_size_MHz": 14.3, "highest_NQR_line_MHz": 3.07}, "Ti2": {"Vzz_1e21_V_per_m2": 6.42, "asymmetry": 0.44, "Vzz_axis": "at 80° to its shortest bond (to O)", "isotope": "49Ti", "quadrupole_coupling_size_MHz": 38.4, "highest_NQR_line_MHz": 8.06}, "O1": {"Vzz_1e21_V_per_m2": -1.79, "asymmetry": 0.0, "isotope": "17O", "quadrupole_coupling_size_MHz": 1.11, "highest_NQR_line_MHz": 0.332}, "O2": {"Vzz_1e21_V_per_m2": -1.48, "asymmetry": 0.0, "isotope": "17O", "quadrupole_coupling_size_MHz": 0.916, "highest_NQR_line_MHz": 0.275}, "O3": {"Vzz_1e21_V_per_m2": 2.66, "asymmetry": 0.48, "isotope": "17O", "quadrupole_coupling_size_MHz": 1.64, "highest_NQR_line_MHz": 0.474}, "O4": {"Vzz_1e21_V_per_m2": -1.36, "asymmetry": 0.08, "isotope": "17O", "quadrupole_coupling_size_MHz": 0.843, "highest_NQR_line_MHz": 0.253}}}, "structure": {"cell": {"a": 6.168, "c": 25.366}, "sites": [["Ba", "6c", 0, 0, 0.3337], ["Ti", "3a", 0, 0, 0], ["Ti", "18f", 0.0021, 0.3681, 0.8818], ["O", "6c", 0, 0, 0.2301], ["O", "6c", 0, 0, 0.436], ["O", "18f", 0.0057, 0.2589, 0.9526], ["O", "18f", 0.0161, 0.2803, 0.138]], "relaxed_in": "r²SCAN", "starting_structure": "a guess, made by putting other elements into a known structure and scaling its cell"}, "ground_state": {"method": "r²SCAN", "program": "dft", "energy_above_hull_meV_per_atom": 146, "magnetic_order": "none"}, "run_times": {"this_property": ["r²SCAN single point with electric field gradients (25 atoms, 196 k-points): 8 s on 16 vCPUs (AMD EPYC)."]}}